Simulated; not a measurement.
{"step": "Ta((CH3)3CN)(N(CH3)2)3(NH2)* → Ta((CH3)3CN)(N(CH3)2)3(NH)* + H*", "face": "ε-TaN(10-11)", "about": "Part of a network of reactions for the thermal atomic layer deposition of TaN on itself. The slab was cut from the crystal at rev-vdW-DF2's lattice (a = 5.210, c = 2.913 Å), and is 9.2 Å thick, with its lowest 58% of atoms held and N outermost. In rev-vdW-DF2 it had the lowest surface energy of 12 endings with the film's own formula, of 4 low-index faces that aren't polar, each in its smallest cell. In rev-vdW-DF2's tests of this slab with Cl, CO and an adatom, a finer k-mesh than the energies' moved an energy of adsorption by up to 0.02 eV (0.7%), a wider cell (where the site was the same) by 0.006 eV (0.3%), and more held layers by 0.03 eV (1.1%), where the percentages are of those energies' mean size. Vibrations are taken on a rigid slab, so by the reduced mass the stretch of a bond to one of its N, other than H's, can be a quarter or more too low. The film is taken to be this form of the crystal, though it may grow in another, or be amorphous.", "method": "Plane-wave PAW DFT in our DFT code. rev-vdW-DF2 made the structures and vibrations, from starts that learned potentials proposed, and r²SCAN+rVV10, optB88-vdW and RPBE are single points on those structures. optB88-vdW is close kin to rev-vdW-DF2, so their agreement shows little, and RPBE has no dispersion, so it binds large fragments too weakly. A star marks what is adsorbed. Each fragment is alone in its cell on a clean face, where a film that grows is crowded and rough. Energies are electronic, with no zero-point energy unless they say so. The slab is Ta84N84, with its lowest 98 atoms held, in a cell of 1.96 nm² by 27.5 Å, with a dipole correction. Its k-mesh is 2×2 shifted for structures and 2×2 shifted for energies, which are extrapolated from a Gaussian smearing of 0.2 eV. Each energy had a search for lower electronic states. rev-vdW-DF2's also tested for a magnet, and the other methods have spin only where it found one. Wavenumbers are with the slab held still, so by the reduced mass the stretch of a bond to one of its atoms is too low, by up to about half where that atom is much the lighter. Reactants and products are each at their lowest found, and apart, from runs that aren't among those timed here. Atoms count as bonded within 1.22 times the sum of their covalent radii plus 0.1 Å, and hollows of different stacking aren't told apart.", "search": "The learned potential PET-MAD began 18 scans and 40 guesses with the bonds half made, and refined the lowest, which it also tried at 24 other places. Another learned potential climbed from 32 copies of the lowest tops. DFT tried 2 of the lowest paths, and a lower one may exist. Moves between sites and conformers are taken to be faster than the step. One calculator jumped between all these structures, which is the likely cause of any warning on its trajectory's energy.", "known_errors": ["Against 15 barriers of small molecules on Ru, Rh, Ir and NiAl, derived from measurements (three are those of functionals that match molecular beams, one of them RPBE), the mean absolute error was 0.41 eV (46% of the mean size) in rev-vdW-DF2, 0.50 (55%) in r²SCAN+rVV10, 0.35 (39%) in optB88-vdW and 0.16 (18%) in RPBE. On average rev-vdW-DF2 put the 7 from the gas 0.56 eV (77%) too low, the 5 splittings on the surface 0.29 eV (31%) too low and the 3 recombinations 0.28 eV (22%) too high. In rev-vdW-DF2, 29 differences between them of over 0.2 eV (0.87 on average) were 58% off, and 86% had the right sign. So rev-vdW-DF2 missed our pass mark (0.2 eV and 25%, with differences under 50% off and 85% right in sign). RPBE met it. Trends between faces are barely tested. No measured case had a halogen, a precursor or a large ligand, or was on Mo or a silicide.", "In all 26 whole reactions that were checked against tabulated enthalpies (of metal halides, carbonyls and RuO₄), all four methods put the way from the gaseous precursor to the film too far uphill, by a mean 1.6 to 1.9 eV a molecule (47% to 57% of the mean size). Their spread doesn't show this error, and how it's shared among the steps is unknown.", "A random 162 steps were searched again on PET-MAD alone, about three times as hard and from another seed. In rev-vdW-DF2 its top was over 0.1 eV lower (about 14% of a typical barrier) in 24, and that much higher in 11. Only 10 of the lower ones were converged saddles that lead to the products, and those were at most 0.5 eV lower.", "As a test of the program alone, VASP made r²SCAN+rVV10 single points on the same structures for 1099 steps of smaller fragments without spin. Its barriers differed from our DFT code's by a mean 0.004 eV (0.6% of their mean size), and by at most 0.03."], "outcome": "The top is a saddle that was converged on DFT's forces, with a negative curvature along its mode. DFT relaxations from its two sides gave the structures before and after it. Those could stop at 0.05 eV/Å, so either may be a shelf and no true minimum.", "top_above_the_reactants_eV": {"rev-vdW-DF2": 0.77, "r²SCAN+rVV10": 0.81, "optB88-vdW": 0.79, "RPBE": 0.8, "range": "0.04 eV, 5% of their mean size (0.04 eV without RPBE)"}, "reaction_energy_eV": {"rev-vdW-DF2": -1.18, "r²SCAN+rVV10": -1.24, "optB88-vdW": -1.21, "RPBE": -1.12, "range": "0.12 eV, 10% of their mean size (0.06 eV without RPBE)", "signs": "agree"}, "rates": {"about": "By transition-state theory, at kT/h over the highest in free energy of the top and the two sides, with no tunnelling, diffusion or count of equivalent paths. Where two fragments meet, a constant is per site, and is to be multiplied by both coverages. The adsorbate's atoms vibrate harmonically on a rigid slab, with imaginary modes and those under 50 cm⁻¹ raised to that, which understates the entropy of what is loosely bound.", "°C": [200, 300, 400], "forward": {"rev-vdW-DF2_zero_point_change_to_the_top_eV": -0.19, "rev-vdW-DF2_prefactor_over_the_top_at_300_°C_per_s": "8.2e+12", "log10_rate_constant_per_s": {"rev-vdW-DF2": [6.7, 7.8, 8.6], "r²SCAN+rVV10": [6.3, 7.5, 8.4], "optB88-vdW": [6.5, 7.7, 8.5], "RPBE": [6.3, 7.5, 8.4], "range": [0.4, 0.3, 0.2], "range_without_RPBE": [0.4, 0.3, 0.2]}}, "backward": {"rev-vdW-DF2_zero_point_change_to_the_top_eV": -0.06, "rev-vdW-DF2_prefactor_over_the_top_at_300_°C_per_s": "1.2e+13", "log10_rate_constant_per_s": {"rev-vdW-DF2": [-7.1, -3.5, -1.0], "r²SCAN+rVV10": [-8.1, -4.4, -1.7], "optB88-vdW": [-7.6, -4.0, -1.4], "RPBE": [-6.8, -3.3, -0.8], "range": [1.3, 1.1, 0.9], "range_without_RPBE": [1.0, 0.9, 0.7]}}}, "in_rev-vdW-DF2": {"apart": {"Ta((CH3)3CN)(N(CH3)2)3(NH2)*": "Ta to 1 N and 2 Ta; N to 1 Ta (×2); H to 1 Ta; N to 2 Ta", "Ta((CH3)3CN)(N(CH3)2)3(NH)*": "Ta to 1 N and 2 Ta; N to 1 Ta (×2); N to 2 Ta", "H*": "H to 2 Ta"}, "along_the_path": {"before": {"eV_against_the_top_on_the_structures_mesh": -0.75, "parting_N43–H44_Å": 1.02, "bonded": "Ta to 1 N and 2 Ta; N to 1 Ta (×2); C to 1 Ta; H to 1 Ta; N to 2 Ta"}, "top": {"eV_against_the_top_on_the_structures_mesh": 0.0, "parting_N43–H44_Å": 1.35, "bonded": "Ta to 1 N and 2 Ta; N to 1 Ta (×2); C to 1 Ta; H to 1 Ta; N to 2 Ta; H to 2 Ta"}, "after": {"eV_against_the_top_on_the_structures_mesh": -1.3, "parting_N43–H44_Å": 2.45, "bonded": "Ta to 1 N and 2 Ta; N to 1 Ta (×2); H to 1 Ta; N to 2 Ta; H to 3 Ta"}}, "at_the_top": {"bonds_to_the_slab_Å": {"Ta1–N(s)": [2.13], "Ta1–Ta(s)": [3.13, 3.41], "N20–Ta(s)": [2.28], "N38–Ta(s)": [2.33], "C39–Ta(s)": [2.73], "H42–Ta(s)": [2.16], "N43–Ta(s)": [2.07, 2.17], "H44–Ta(s)": [2.08, 2.26]}, "own_bonds_Å": {"C2–C6": 1.53, "C6–C7": 1.54, "C6–C11": 1.54, "Ta1–N15": 1.79, "C6–N15": 1.45, "Ta1–N20": 2.22, "C16–N20": 1.48, "N20–C21": 1.47, "Ta1–N29": 2.03, "C25–N29": 1.47, "N29–C30": 1.46, "Ta1–N38": 2.26, "C34–N38": 1.47, "N38–C39": 1.47, "C39–H42": 1.16, "N43–H44": 1.35}, "bader_charge_e": -1.11, "bader_charges_e": {"Ta1": 2.4, "C2": 0.03, "C6": 0.41, "C7": 0.03, "C11": 0.03, "N15": -1.19, "C16": 0.3, "N20": -1.16, "C21": 0.29, "C25": 0.33, "N29": -1.12, "C30": 0.31, "C34": 0.28, "N38": -1.16, "C39": 0.21, "N43": -1.31}, "work_function_eV": {"clean": 4.27, "with_it": 3.5}, "d_band_centre_of_the_bonded_atoms_when_clean_eV": 0.92, "largest_move_of_a_slab_atom_Å": 0.21, "wavenumbers_cm-1": "1313i 31 41 51 60 67 77 97 108 115 125 138 171 180 185 196 198 208 218 226 228 237 247 258 260 269 270 281 290 296 309 315 326 341 359 361 391 411 433 457 470 498 504 516 523 534 553 571 623 786 793 889 889 898 910 925 943 965 1006 1010 1012 1022 1027 1038 1065 1065 1091 1098 1107 1113 1118 1122 1135 1187 1195 1199 1211 1221 1242 1259 1308 1329 1336 1365 1374 1374 1382 1396 1404 1406 1408 1411 1413 1429 1431 1433 1435 1437 1440 1442 1447 1449 1454 1460 1464 1475 1520 2304 2832 2853 2860 2868 2900 2903 2906 2916 2919 2921 2922 2940 2945 2953 2953 2964 2983 2992 2995 3001 3005 3013 3019 3027 3053 3063 3449", "structure_Å": "Ta1 0.00 0.00 2.15; C2 -2.53 2.95 2.97; H3 -1.90 3.49 2.24; H4 -3.21 2.31 2.39; H5 -3.14 3.70 3.51; C6 -1.68 2.11 3.93; C7 -2.60 1.38 4.93; H8 -3.16 2.12 5.53; H9 -3.32 0.74 4.40; H10 -2.01 0.76 5.62; C11 -0.72 3.03 4.71; H12 -0.04 2.44 5.34; H13 -0.12 3.64 4.02; H14 -1.29 3.72 5.35; N15 -0.91 1.15 3.17; C16 -1.50 -2.80 2.49; H17 -0.51 -3.27 2.39; H18 -1.70 -2.65 3.57; H19 -2.25 -3.51 2.09; N20 -1.58 -1.51 1.77; C21 -2.94 -1.01 2.04; H22 -3.71 -1.70 1.61; H23 -3.14 -0.97 3.13; H24 -3.08 0.00 1.62; C25 0.79 -0.95 4.95; H26 1.66 -0.56 5.52; H27 -0.07 -0.31 5.13; H28 0.57 -1.96 5.35; N29 1.10 -1.02 3.52; C30 2.26 -1.89 3.35; H31 2.66 -1.89 2.32; H32 2.01 -2.94 3.61; H33 3.09 -1.58 4.01; C34 3.10 0.97 2.05; H35 3.81 1.77 1.78; H36 3.50 0.00 1.71; H37 3.04 0.92 3.15; N38 1.78 1.22 1.45; C39 1.44 2.62 1.71; H40 1.54 2.90 2.77; H41 0.39 2.83 1.42; H42 2.22 3.28 1.18; N43 0.72 -2.31 0.58; H44 0.92 -3.60 0.22; H45 1.13 -2.35 1.51; Ta(s) 1.52 0.73 -0.81; Ta(s) -0.93 -1.54 -0.41; N(s) -0.36 0.41 0.09; Ta(s) 1.26 4.16 -0.55; Ta(s) 1.93 -2.51 -1.22; Ta(s) -0.54 -4.93 -0.88"}}, "notes": ["Whatever has over nine atoms other than H is in a wider cell than the rest. Each energy is taken against its own cell's clean slab."], "run_times": ["a search for a fragment's poses with the learned potential PET-MAD (213 atoms): 3,074 s on 16 vCPUs (AMD EPYC).", "a search for a step's saddles with the learned potential PET-MAD (213 atoms): 3,017 s on 16 vCPUs (Intel Xeon).", "rev-vdW-DF2 search for a saddle and its ends in our DFT code, with the learned potential PET-MAD choosing the steps (213 atoms): 3,537 s on 16 vCPUs (AMD EPYC).", "rev-vdW-DF2 relaxation of a slab in our DFT code (168 atoms): 202 s on 16 vCPUs (Intel Xeon).", "a run of our DFT code that needed more memory, 2 runs (168 to 213 atoms): 312 to 426 s each on 16 vCPUs (AMD EPYC, Intel Xeon).", "rev-vdW-DF2 single point on a slab in our DFT code, with a search for lower electronic states, 2 runs (168 to 213 atoms): 890 to 996 s each on 32 vCPUs (AMD EPYC, Intel Xeon).", "r²SCAN+rVV10 single point on a slab in our DFT code, with a search for lower electronic states, 2 runs (168 to 213 atoms): 489 to 1,000 s each on 16 vCPUs (AMD EPYC, Intel Xeon).", "optB88-vdW single point on a slab in our DFT code, with a search for lower electronic states, 2 runs (168 to 213 atoms): 376 to 496 s each on 16 vCPUs (Intel Xeon).", "RPBE single point on a slab in our DFT code, with a search for lower electronic states, 2 runs (168 to 213 atoms): 216 to 431 s each on 16 vCPUs (AMD EPYC, Intel Xeon).", "rev-vdW-DF2 single point on a slab in our DFT code, with a search for lower electronic states (168 atoms): 192 s on 16 vCPUs (AMD EPYC).", "searches for saddles and their ends with a learned potential, and not DFT (213 atoms): 34 s on one shared H100.", "rev-vdW-DF2 force constants of an adsorbate by finite differences in our DFT code, 8 runs (213 atoms): 3,425 to 13,225 s each on 16 vCPUs (AMD EPYC, Intel Xeon)."]}